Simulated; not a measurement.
{"formula": "Hf5MnRu4", "space_group": "P4/mmm", "property": "relaxed structure and formation energy", "method": {"name": "r²SCAN", "program": "dft", "known_error": "On magnetic metals in our tests, it missed measured formation enthalpies by 0.08 eV per atom and volumes by 2% on average. Its competing phases and elements may have used any of our builds. Put on one zero, their energies agreed within 0.13 meV per atom in nine of ten, but about one magnetic run in fifty ended in another state."}, "notes": ["A learned potential took the relaxation's first steps, and DFT finished it. No distortion of lower symmetry was looked for, except any that an order of spins or orbitals brings, so the crystal may be unstable against one.", "The values with spin–orbit coupling rest on a further run, with no atom moved and the spins started along c. All the others leave it out.", "The hull is built from a list of measured and predicted phases of these elements, in the same method. Most of those were relaxed by a learned potential and then loosely by DFT, which in a few left the potential's cell as it was.", "In our tests the cohesive energies of 22 transition metals missed by 0.4 eV per atom on average, and a compound carries its elements' errors in proportion.", "The states at the Fermi level are averaged over about 0.1 eV.", "A label such as Hf1 counts that element's sites, in the structure's order.", "The formation energy is relative to hcp Hf, antiferromagnetic δ-Mn (lower in r²SCAN than its usual form) and hcp Ru.", "Our list of phases has no other structure of this formula, so none was compared."], "caution": "Some of these results are doubtful; see the notes after them.", "values": {"formation_energy_eV_per_atom": -0.692, "energy_above_hull_meV_per_atom": 28, "cohesive_energy_eV_per_atom": 6.71, "band_gap_eV": 0.0, "states_at_fermi_level_per_eV_per_atom": 0.31, "unenhanced_sommerfeld_coefficient_mJ_per_K2_per_mol_of_atoms": 0.73, "density_g_per_cm3": 13.53, "volume_Å3_per_atom": 16.59, "magnetic_order": "ferromagnetic", "kind_of_order_is_decided_in_this_method": false, "net_moment_μB_per_formula_unit": 0.11, "formation_energy_with_spin_orbit_eV_per_atom": -0.702, "band_gap_with_spin_orbit_eV": 0.0, "states_at_fermi_level_with_spin_orbit_per_eV_per_atom": 0.32, "dimensions_of_bonding": 3, "is_polar": false, "nearest_neighbours_Å": {"Hf–Mn": 2.74, "Hf–Ru": 2.76}, "neighbours": {"Hf1": "8 Ru at 2.79 Å and 6 Hf (4 at 3.21 and 2 at 3.26 Å)", "Hf2": "8 Ru (4 at 2.76 and 4 at 2.80 Å) and 6 Hf (4 at 3.21, 1 at 3.25 and 1 at 3.26 Å)", "Hf3": "4 Mn at 2.74 Å, 4 Ru at 2.82 Å and 6 Hf (1 at 3.06, 4 at 3.21 and 1 at 3.25 Å)", "Mn": "8 Hf at 2.74 Å, 4 Mn at 3.21 Å and 2 Ru at 3.21 Å", "Ru1": "8 Hf (4 at 2.79 and 4 at 2.80 Å) and 6 Ru (4 at 3.21, 1 at 3.22 and 1 at 3.23 Å)", "Ru2": "8 Hf (4 at 2.76 and 4 at 2.82 Å), 5 Ru (4 at 3.21 and 1 at 3.22 Å) and 1 Mn at 3.21 Å"}, "lowest_mixture_of_other_formulas": [{"formula": "HfRu", "space_group": "Pm-3m", "share_of_atoms": 0.8, "formation_energy_eV_per_atom": -0.864, "structure_is_from": "the Materials Project"}, {"formula": "HfMn2", "space_group": "P6_3/mmc", "share_of_atoms": 0.15, "formation_energy_eV_per_atom": -0.192, "structure_is_from": "the Materials Project"}, {"formula": "Hf", "share_of_atoms": 0.05}], "energy_above_that_mixture_meV_per_atom": 28}, "structure": {"cell": {"a": 3.211, "c": 16.088}, "sites": [["Hf", "1a", 0, 0, 0], ["Hf", "2g", 0, 0, 0.2026], ["Hf", "2g", 0, 0, 0.4048], ["Mn", "1d", 0.5, 0.5, 0.5], ["Ru", "2h", 0.5, 0.5, 0.1003], ["Ru", "2h", 0.5, 0.5, 0.3004]], "relaxed_in": "r²SCAN", "before_relaxation": {"source": "a calculated one from the Alexandria database", "space_group": "P4/mmm", "cell": {"a": 3.223, "c": 16.186}, "sites": [["Hf", "1a", 0, 0, 0], ["Hf", "2g", 0, 0, 0.2027], ["Hf", "2g", 0, 0, 0.4048], ["Mn", "1d", 0.5, 0.5, 0.5], ["Ru", "2h", 0.5, 0.5, 0.1003], ["Ru", "2h", 0.5, 0.5, 0.3004]]}}, "notes_on_the_results": {"notes": ["The relaxed crystal is itself among the listed phases, one from Alexandria.", "The magnetic order is undecided, since the lowest states are too close to rank with confidence. DFT often gives a metal weak moments that the real one lacks, so this one's may not be real."]}, "run_times": {"relaxation_and_ground_state": ["The learned potential PET-OMat, first guess at the structure, which DFT may not use (10 atoms): 8 s on 4 vCPUs (AMD EPYC).", "r²SCAN single point, 6 runs (10 atoms): from 13 s (288 k-points, light settings) to 60 s (484 k-points, spin-polarised) on 4 vCPUs (AMD EPYC), summing to 3.7 min.", "r²SCAN single point, 10 runs (spin-polarised): from 24 s (20 atoms, 144 k-points, light settings) to 1.7 min (40 atoms, 72 k-points, light settings) on 16 vCPUs (AMD EPYC), summing to 7.2 min.", "r²SCAN relaxation, 9 runs: from 10 s (10 atoms, 256 k-points, 4 steps) to 98 s (20 atoms, 256 k-points, spin-polarised, 4 steps) on 16 vCPUs (AMD EPYC), summing to 5.5 min.", "r²SCAN single point (10 atoms, 288 k-points, spin-polarised, light settings): 1.7 min on 4 vCPUs (AMD EPYC).", "r²SCAN single point with band energies (10 atoms, 512 k-points, bands at 145 k-points, spin-polarised): 30 s on 16 vCPUs (AMD EPYC).", "r²SCAN single point with density of states (10 atoms, 162 k-points, 1,296-point k-mesh for the density of states, spin-polarised): 17 s on 16 vCPUs (AMD EPYC).", "r²SCAN+SOC single point with density of states (10 atoms, 162 k-points, 1,296-point k-mesh for the density of states): 63 s on 16 vCPUs (AMD EPYC).", "Together these used 4.2 vCPU-hours."]}}